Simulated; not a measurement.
{"formula": "CaSn2Bi", "space_group": "P4/mmm", "property": "Mössbauer parameters", "of": {"nucleus": "119Sn"}, "method": {"name": "r²SCAN+rVV10", "program": "dft", "known_error": "In our tests its isomer shifts missed 27 measured ones by 0.12 mm/s on average, and its splittings were typically a quarter off, and too large for tin(II)."}, "notes": ["The parameters are for atoms at rest. Velocities are for the γ ray of 23.87 keV. The splitting has the sign of eQVzz, for the excited level's tabulated quadrupole moment Q of −132 mb (Stone, IAEA, INDC(NDS)-0833, 2021).", "The isomer shift is against CaSnO₃ or SnO₂, from the density at the nucleus by a straight line that is fitted to the measured shifts of 27 sites. How well it ranks similar crystals hasn't been tested.", "Spin–orbit coupling is left out, which can move the gradients at and beside Sn and Bi. In our tests it moved some heavy elements' by next to nothing, and Bi's in Bi₂Se₃ by over half."], "structure": {"cell": {"a": 4.678, "c": 5.066}, "sites": [["Ca", "1a", 0, 0, 0], ["Sn", "2e", 0, 0.5, 0.5], ["Bi", "1c", 0.5, 0.5, 0]], "relaxed_in": "r²SCAN+rVV10", "starting_structure": "a calculated one from the Alexandria database"}, "values": {"sites": {"Sn": {"isomer_shift_mm_per_s": 2.69, "quadrupole_splitting_mm_per_s": -0.99, "Vzz_1e21_V_per_m2": 11.4, "asymmetry": 0.51, "Vzz_axis": "at right angles to c"}}}, "ground_state": {"method": "r²SCAN+rVV10", "program": "dft", "energy_above_hull_meV_per_atom": 74, "magnetic_order": "none"}, "notes_on_the_results": {"notes": ["By Löwdin's projections, Sn's valence shell holds 1.64 s and 2.52 p electrons, of which the p orbital along the axis of Vzz holds 0.73 electrons, and the two across it 0.90 each on average. These counts move charge from anions to cations, so they compare only between sites with like neighbours, and to about 0.03 electron. In our tests an imbalance of under 0.2 electron followed the gradient poorly. In a few test crystals an s electron was worth about +3.6 mm/s of shift, and a p electron −0.4."]}, "run_times": {"this_property": ["r²SCAN+rVV10 single point with electric field gradients, 2 runs (4 atoms): 6 s (3,600 k-points) and 16 s (8,670 k-points) on 16 vCPUs (AMD EPYC).", "r²SCAN+rVV10 single point (4 atoms, 1,764 k-points): 23 s on 4 vCPUs (AMD EPYC).", "Together these used 7.4 vCPU-minutes."]}}